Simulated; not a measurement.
{"formula": "NiRhTaO6", "space_group": "P4_2nm", "property": "orbital make-up of the electronic states", "method": {"name": "r²SCAN+U (U = 2.4 eV on Ni), with Löwdin's projections of the states", "program": "our DFT code", "known_error": "In our tests on eleven compounds of Cr to Ni, VASP's U, which acts on other orbitals than our DFT code's, gave the d states 1 to 9 points more of the valence edge, in one made the lowest empty state another band's, and moved the d states' centre up by up to 0.4 eV and the anion's p down by up to 0.6 in the five where those were compared, while another choice of orbitals often changes a share by 10 to 60% of itself."}, "notes": ["Our DFT code projects the states on free atoms' orbitals, made orthogonal by Löwdin's method, and our own script averages over energy, so counts and shares are approximate.", "A shell's centre is the mean energy of the middle 80% of its filled states, over all its element's atoms, and its marks are the means around their 10% and 90% points. Its count includes its share of the bonds, so a formally empty shell has one too.", "What a shell has below the lowest energy that is counted, as in the 2s bands of N, O and F, is left out, so its count can be short.", "Energies are from the valence-band top, and states are counted down to −12 eV. A shell may have gaps between its marks, so its centre is a mean and needn't be a level. Weight in a distant band can pull a mark far out, and the centre too.", "The U lowers the filled states of the shell that it acts on and raises the empty ones, so these figures depend on its size.", "The shares of the highest filled and the lowest empty state are means over any states that are degenerate with them. Those within 0.3 eV can differ, since a flatter band nearby can outweigh that state.", "The rest of the states lies in shells that aren't named, such as most elements' outer s, or in no orbital, as between the atoms. Most metals' empty p shells aren't projected on, so their neighbours' counts and shares take in part of that weight.", "These states are calculated without spin–orbit coupling, which would split Ta 5d.", "The remaining notes are on the crystal's structure and ground state.", "The magnetic orders were compared without spin–orbit coupling, which is strong on Rh, and can change which is lowest.", "r²SCAN+U can choose the wrong magnetic order, or give one to a crystal that really has none."], "caution": "The crystal's structure or ground state is in some doubt; see the notes after the results.", "structure": {"cell": {"a": 4.615, "c": 9.118}, "sites": [["Ni", "2a", 0, 0, 0], ["Rh", "2a", 0, 0, 0.3345], ["Ta", "2a", 0, 0, 0.6662], ["O", "4c", 0.1942, 0.1942, 0.5011], ["O", "4c", 0.1971, 0.1971, 0.1715], ["O", "4c", 0.207, 0.207, 0.8279]], "relaxed_in": "r²SCAN+U (U = 2.4 eV on Ni)", "starting_structure": "a calculated one from the Alexandria database"}, "values": {"filled_shells": {"Ni 3d": {"electrons_per_atom": 8.1, "centre_eV": -2.82, "lower_mark_eV": -5.5, "upper_mark_eV": -1.0}, "Rh 4d": {"electrons_per_atom": 6.7, "centre_eV": -3.85, "lower_mark_eV": -6.6, "upper_mark_eV": -0.5}, "Ta 5d": {"electrons_per_atom": 2.3, "centre_eV": -4.38, "lower_mark_eV": -6.6, "upper_mark_eV": -1.7}, "O 2p": {"electrons_per_atom": 4.9, "centre_eV": -3.3, "lower_mark_eV": -6.2, "upper_mark_eV": -0.8}}, "shares_within_0.3_eV_of_the_valence_band_top_percent": {"O 2p": 59, "Rh 4d": 25, "Ni 3d": 12, "Ta 5d": 2, "the rest": 3}, "shares_within_0.3_eV_of_the_conduction_band_bottom_percent": {"O 2p": 46, "Rh 4d": 44, "Ni 3d": 4, "Ta 5d": 3, "the rest": 2}, "shares_of_the_highest_filled_state_percent": {"O 2p": 50, "Rh 4d": 26, "Ni 3d": 16, "Ta 5d": 4, "the rest": 4}, "shares_of_the_lowest_empty_state_percent": {"Rh 4d": 47, "O 2p": 41, "Ta 5d": 7, "Ni 3d": 3, "the rest": 2}}, "ground_state": {"method": "r²SCAN+U", "program": "our DFT code", "energy_above_hull_meV_per_atom": 77, "magnetic_order": "antiferromagnetic"}, "notes_on_the_results": {"notes": ["The remaining notes are on the crystal's structure and ground state.", "The electrons with a U may settle in several states, and this is the lowest that a search found in this cell.", "The crystal has moments on Rh, which has no U, and in our tests on such compounds the gap in r²SCAN+U was typically a third of HSE06's."]}, "run_times": {"this_property": ["Our DFT code, r²SCAN+U single point with density of states (36 atoms, 5×5×5 k-mesh, 9×9×9 k-mesh for the density of states, spin-polarised): 2.5 min on 16 vCPUs (AMD EPYC)."]}}